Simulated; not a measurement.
{"formula": "BaZnTe2O7", "space_group": "Ama2", "property": "electronic permittivity and Born charges", "method": {"name": "HSE06 perturbation theory, with the ions held, on the structure from r²SCAN", "program": "dft", "known_error": "In our tests of HSE06 on 19 crystals without moments, the electronic permittivity was typically 2% from the measured one, and at worst 35% too low."}, "notes": ["The indices and the reflectance, at normal incidence, hold well below the gap and above the vibrations, and the polarisability is by Clausius and Mossotti's relation. A single permittivity is a mean over directions, and the single index and the reflectance follow from the mean electronic permittivity. The principal indices are listed lowest first, and the birefringence is their spread.", "Tensors have x along a and y in the plane of a and b, and a Born tensor is that of the atom at its site's listed position, with a row for each direction of the field. An element's sites are numbered in the structure's order.", "The structure's stability wasn't tested in HSE06.", "The values leave out spin–orbit coupling.", "The remaining notes are on the crystal's structure and ground state.", "The gap of an oxide of Zn, Cd, In or tetravalent Sn in r²SCAN is often half the real one."], "structure": {"cell": {"a": 5.56, "b": 15.405, "c": 7.323}, "sites": [["Ba", "4b", 0.25, 0.2105, 0], ["Zn", "4b", 0.25, 0.1152, 0.4838], ["Te", "4b", 0.25, 0.4223, 0.7385], ["Te", "4b", 0.25, 0.4266, 0.2547], ["O", "4a", 0, 0, 0.1287], ["O", "4b", 0.25, 0.3654, 0.4985], ["O", "4b", 0.25, 0.4841, 0.9669], ["O", "8c", 0.006, 0.1443, 0.6894], ["O", "8c", 0.0061, 0.3442, 0.8092]], "relaxed_in": "r²SCAN", "starting_structure": "a measured one from the Crystallography Open Database"}, "values": {"electronic_permittivity": 3.76, "refractive_index": 1.94, "principal_refractive_indices": [1.829, 1.957, 2.029], "birefringence": 0.2, "reflectance_below_the_gap": 0.102, "electronic_polarisability_Å3_per_formula_unit": 18.0, "electronic_permittivity_tensor": [[3.83, 0, 0], [0, 3.35, 0], [0, 0, 4.12]], "born_charges_e": [{"site": "Ba", "mean": 2.85, "tensor": [[2.6, 0, 0], [0, 3.17, -0.17], [0, -0.13, 2.78]]}, {"site": "Zn", "mean": 2.33, "tensor": [[2.97, 0, 0], [0, 1.67, -0.05], [0, -0.07, 2.36]]}, {"site": "Te1", "mean": 5.29, "tensor": [[5.67, 0, 0], [0, 4.34, -0.57], [0, 1.13, 5.86]]}, {"site": "Te2", "mean": 3.65, "tensor": [[3.01, 0, 0], [0, 2.3, -0.39], [0, -1.3, 5.64]]}, {"site": "O1", "mean": -2.17, "tensor": [[-2.71, 1.17, 0], [0.93, -1.85, 0], [0, 0, -1.96]]}, {"site": "O2", "mean": -2.27, "tensor": [[-1.38, 0, 0], [0, -1.45, 0.05], [0, 0.45, -3.99]]}, {"site": "O3", "mean": -2.14, "tensor": [[-1.31, 0, 0], [0, -1.68, 0.16], [0, -0.23, -3.43]]}, {"site": "O4", "mean": -1.82, "tensor": [[-2.27, -0.68, 0.38], [-0.18, -1.48, 0], [0.31, 0.08, -1.72]]}, {"site": "O5", "mean": -1.94, "tensor": [[-2.15, -0.22, 0.05], [-0.23, -1.77, 0.09], [0.23, 0, -1.9]]}]}, "ground_state": {"method": "r²SCAN", "program": "dft", "energy_above_hull_meV_per_atom": 0, "magnetic_order": "none"}, "run_times": {"this_property": ["HSE06 single point (22 atoms, 16 k-points): 28 s on 16 vCPUs (AMD EPYC).", "HSE06 DFPT permittivity and Born charges with their ground state (22 atoms, 16 k-points): 12 min on 16 vCPUs (AMD EPYC).", "Together these used 3.3 vCPU-hours."]}}